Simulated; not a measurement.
{"series": "Co(CH2CHCH2)* → Co* + CH2CHCH2* on CoSi₂(111)", "what_changes": "the layer that covers the face", "about": "These values are gathered from the members' own records, and the series may have further members that aren't given here. A pair of members is compared in the methods that have both. The methods disagree on it if two put it in opposite orders, each by more than any stated margin, and it's otherwise too close to tell if one is within that margin. Signs are counted likewise. A percentage is null where the mean size is within the margin. Agreement between methods doesn't show that they're right.", "quantities": [{"quantity": "the top above the reactants, in eV", "methods_and_checks": ["Plane-wave PAW DFT. rev-vdW-DF2 made the structures and vibrations, from starts that learned potentials proposed, and r²SCAN+rVV10, optB88-vdW and RPBE are single points on those structures. optB88-vdW is close kin to rev-vdW-DF2, so their agreement shows little. RPBE has no dispersion, so it binds large fragments too weakly, to the slab and to each other. A star marks what is adsorbed. Energies are electronic, with no zero-point energy unless they say so. PET-MAD ran with D3 dispersion. A covered cell keeps its whole layer, and no barrier to getting through that is counted. Against 15 barriers of small molecules on Ru, Rh, Ir and NiAl, derived from measurements (three are those of functionals that match molecular beams, one of them RPBE), the mean absolute error was 0.41 eV (46% of the mean size) in rev-vdW-DF2, 0.50 (55%) in r²SCAN+rVV10, 0.35 (39%) in optB88-vdW and 0.16 (18%) in RPBE. On average rev-vdW-DF2 put the 7 from the gas 0.56 eV (77%) too low, the 5 splittings on the surface 0.29 eV (31%) too low and the 3 recombinations 0.28 eV (22%) too high. In rev-vdW-DF2, 29 differences between them of over 0.2 eV (0.87 on average) were 58% off, and 86% had the right sign. So rev-vdW-DF2 missed our pass mark (0.2 eV and 25%, with differences under 50% off and 85% right in sign). RPBE met it. Trends between faces are barely tested. No measured case had a halogen, a precursor or a large ligand, or was on Mo or a silicide. That check is of clean faces. Among spectators only two values were checked, water's binding among O on Ru and CO's barrier to burning among O on Rh (with 0.44 of a layer, against the measured 0.5), and the mean absolute error was 0.18 eV (20% of the mean size) in rev-vdW-DF2, 0.33 (37%) in r²SCAN+rVV10, 0.18 (21%) in optB88-vdW and 0.27 (30%) in RPBE. These are too few for a pass."], "members": [{"member": "none", "rev-vdW-DF2": 0.94, "r²SCAN+rVV10": 0.77, "optB88-vdW": 0.84, "RPBE": 0.9}, {"member": "Si*, 18 in the cell, or 16.1 a nm²", "r²SCAN+rVV10": 0.97, "RPBE": 0.96}]}]}